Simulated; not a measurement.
{"film": "Ru", "face": "Ru(0001)", "precursor": "RuOF4", "co_reactants": ["CH3CH2OH"], "about": "A calculated cycle of thermal atomic layer deposition (ALD), in growth on one face of the film itself, so it says nothing of nucleation on another material. Its values are calculated, and use a measurement only where they say so. The precursor and the process may never have been tried, and volatility wasn't calculated. * marks an adsorbed species, (g) a gas and (s) a solid. Formulas show which atoms are joined, and no multiple bonds.", "caveat": "In rev-vdW-DF2's tests of this slab with Cl, CO and an adatom, a finer k-mesh than the energies' moved an energy of adsorption by up to 0.01 eV (0.5%), a wider cell (where the site was the same) by 0.01 eV (0.6%), and more held layers by 0.07 eV (3.3%), where the percentages are of those energies' mean size.", "series": ["Thermal ALD on Ru(0001) with CH3CH2OH, in which the metal's precursor changes", "Thermal ALD on Ru(0001) from RuOF4, in which the co-reactant changes", "Thermal ALD from RuOF4 and CH3CH2OH, in which the film or its face changes"], "conditions": "RuOF4 at 10 Pa for 2 s, then CH3CH2OH at 100 Pa for 10 s, each followed by 5 s in vacuum.", "method": {"slab": "The slab was cut from the crystal at rev-vdW-DF2's lattice (a = 2.711, c = 4.276 Å), and is 6.4 Å thick, with its lowest 50% of atoms held.", "dft": "Plane-wave PAW DFT in our DFT code. Each adsorbed fragment and each step was calculated alone on a slab about 11 to 14 Å wide. Learned potentials proposed poses and paths, and rev-vdW-DF2 gave the structures and the adsorbates' harmonic vibrations. r²SCAN+rVV10, optB88-vdW and RPBE are single points on those. optB88-vdW is close kin to rev-vdW-DF2, so their agreement shows little. RPBE has no dispersion, and can leave a molecule unbound on those structures, which acts as a false barrier to its landing, so its kinetics means little for bulky precursors.", "network": "The steps were listed by rule: the loss of each ligand, the scissions of small fragments, chosen transfers of H and of ligands, and the ways to volatile products. A step outside that list may be faster. A metal complex or silane that any of our cycles doses is taken only in the pose in which it lands, even where a step makes it on the face. Some have a form that is lower by 0.2 to about 2 eV, so such a step can be far too slow. A larger ligand breaks down only by the one or two routes that a rough search with the learned potential PET-MAD found easiest, and takes H in one order. That choice matters: for one Ru precursor, adding other cycles' carbon fragments cut the growth 7 to 600 times, and the precursor's own deposition thousands of times.", "rates": "Harmonic transition-state theory, on the adsorbates' own modes less a saddle's lowest, with those under 50 cm⁻¹ raised to that, and ideal gases with their full entropy. There's no tunnelling, and equivalent paths count once. Diffusion and a molecule's landing in its adsorbed state are assumed to have no barrier. An atom joins or leaves a solid, with no barrier, as a bare adatom. On a flat face a lone one usually lies well above the solid, so the last ligand may leave more easily at a real step or island. A metal atom can also do so with one of the face's O, as at a kink, and in a further run with one halogen. Either can give etching, which may or may not be real. Where DFT's layers of a compound film's own elements, or of Al or Zn, gather into islands, atoms also pass straight between those and the solids, which can speed etching as well as growth, though a step's values are a lone adatom's. Other atoms first have to leave theirs.", "simulation": "Our own mean-field rate equations, with 15 sites a nm² and nothing fitted to measurements, ran from the clean face for up to 100 cycles. Residues can go on building up for thousands, so even a growth that isn't marked as still changing may later fall, or stop. By-products never return, one with a metal, Si or B but no C or H leaves no faster than its vapour pressure in that functional allows (where it isn't also a reactant, and the calculated solids and 100 Pa of O2 can make it up; RPBE's is often many powers of ten above the others', and can give false etching), and the face keeps its structure. In a cycle, residues stay on top and block the face, and a solid that their chemical potentials favour is only noted. The precursor was also run by itself, on the steps that all its cycles on this face share, and once more with its metal's carbides, nitrides, oxides and phosphides free to grow and one atomic layer of the film within reach. Any carbon of its own can also become graphite, with no barrier, in a third such run, and in no other. In those three its own O, and its N except on a nitride, are crowded as its other fragments are. No other solid has a surface of its own, so the model can miss the growth of an oxide that ends a real window. The cycles ended sooner only where they repeated exactly, or were very slow to integrate. Any others are marked as still changing if their deposit varied by over 5% plus 0.005 atoms a nm² in the last 30, unless they swing. A swing's mean can depend on the time steps. Bare foreign adatoms that are under 1e-20 a site name no solid, unless the face also holds islands of them, or bare carbon chains. A gas whose solids weren't calculated is assumed to have another halide's vapour pressure: RuF3 takes RhF3's, RuF4 takes RhF4's, RuOF3 takes MoOF3's, RuOF2 takes MoOF2's and RuOF takes MoOF's. In rev-vdW-DF2 at 300 °C, 37 pairs of one metal's like chlorides, bromides and iodides, of which at least one was under 100 Pa, differed by a mean 0.8 powers of ten (6% of the free energy of vaporisation), and Mo's and Rh's fluorides by up to 4.", "crowding": "A fragment's binding weakens as in DFT's layers of it, or of one with the same two or more atoms other than H, and steeply beyond the densest, which a small cell can make too sharp for a large ligand. Any other, and NH3, is raised by the layer's spreading pressure times its van der Waals footprint, and if it's volatile by at most its binding. Any attraction in DFT's layers is left out, unless single atoms gather into islands. A gas with a calculated vapour pressure counts as volatile above 1e-4 Pa, a sharp switch that can itself start or stop the growth. Only this cycle's own layers lend their curves, so another cycle on this face may crowd the same fragment differently. A molecule that may lie on top of the layer takes almost no room, so one that evaporates slowly can pile up past a layer. A metal complex's saddle is raised as its reactants are, and any other by the mean of its two sides. There are no hydrogen bonds between unlike species, so NH3 and H2O are hindered too much. In 5678 of our rev-vdW-DF2 calculations of a fragment or a saddle in a layer of another, made after this rule was chosen, the mean rise was 0.52 eV, and 0.80 eV by this rule, whose mean error was 0.50 eV (77% of the rises' mean size). 40% of those layers were of O, CO, Cl or F, and 75% on pure metals. A full layer can jam, since a step's products need their whole size in it, which can give a false lack of growth. Growth can be very sensitive to those sizes: making one residue 7% smaller cut one cycle's a hundredfold, and giving fragments that differ only in H their own sizes, in place of one, moved some onsets by over 200 K, in several functionals alike. The model also assumes that H crowds only H, that bare metal atoms crowd only each other, that a co-reactant's own O, N, halogen, Si, B, Al or Zn species crowd only each other (but for O beside a halide or oxide precursor), and that all the rest crowd each other. In DFT's layers those groups do crowd each other. The assumption stands in for a real layer's defects and for reactions on top of it, so the groups' amounts can add up to more than a real face holds. One further run has a single group. Where a layer was calculated in two cells, and its lone fragment binds more strongly in the wider one than in the narrower, that gain is left out, as is any smaller repulsion."}, "checks_against_measurements": ["This model missed our pass mark against published processes (70% of each outcome right, and temperatures within 50 K, better than guessing their median and 75% in order). So did an earlier version, whose cases guided its changes. It ran at its own doses, on flat faces, and is fitted to no case, but wasn't built blind to any. Growth counted, self-limited or not, at any temperature that the paper tried, unless one foreign solid stayed favoured. The figures are rev-vdW-DF2's. Its new cases are too few for a pass. Of 6 processes that grew the metal, it grew it in 3, but all of those are just old cases with one more dose. In 6 that grew an oxide or a nitride, it grew no metal, but nothing else either. For 7 precursors, its temperatures of decomposition were a mean 219 K from the published ones (42% of the absolute temperature; +162 K with its sign), or 120 K (23%; +40 K) if their carbon can become graphite, against 85 K for guessing their median. Many of the published ones are only upper bounds, and one is disputed. On the old cases, which are no test of the changes, it grew the metal in 19 of the 24 that did (RPBE in 4, and rev-vdW-DF2 in 2 if every adsorbate crowds every other), and wrongly in 3 of the 11 that didn't. It was off by 78 K (16%; +58 K) in 18 lowest reported temperatures of growth, against 47 K for guessing, and by 267 K (50%; +255 K) in 8 of decomposition, or 126 K (24%; +37 K) with graphite, against 86 K. Temperatures outside 50 to 650 °C count as those ends, and without graphite 9 of the 15 precursors didn't decompose below 650 °C. Most of the processes that grew the metal burn the ligands of Ru, Rh or Ir, and none confirms the model's growth from a chloride, or of a silicide or an aluminide.", "Against the tabulated enthalpies of 26 whole reactions of 12 precursors (halides, carbonyls and RuO₄), for each molecule of precursor, the mean absolute error was 1.57 eV (47% of the mean size) in rev-vdW-DF2, 1.59 (47%) in r²SCAN+rVV10, 1.94 (57%) in optB88-vdW and 1.76 (52%) in RPBE. Every one was too far uphill in every method, so the methods' spread doesn't show this error. VASP repeated three of them in all but RPBE, and was a further 0.05 to 0.36 eV uphill (2% to 13% of the error). In rev-vdW-DF2, 93 differences between them of over 0.3 eV (5.1 on average) were 15% off, and 95% had the right sign. So rev-vdW-DF2 missed our pass mark (0.5 eV and 15%). For 3 that burn two precursors' ligands, the mean absolute error was 5.53 eV (8.9% of the mean size) in rev-vdW-DF2, 4.46 (7.1%) in r²SCAN+rVV10, 5.67 (9.1%) in optB88-vdW and 4.88 (7.8%) in RPBE. So rev-vdW-DF2 missed our pass mark (the same).", "Against 15 barriers of small molecules on Ru, Rh, Ir and NiAl, derived from measurements (three are those of functionals that match molecular beams, one of them RPBE), the mean absolute error was 0.41 eV (46% of the mean size) in rev-vdW-DF2, 0.50 (55%) in r²SCAN+rVV10, 0.35 (39%) in optB88-vdW and 0.16 (18%) in RPBE. On average rev-vdW-DF2 put the 7 from the gas 0.56 eV (77%) too low, the 5 splittings on the surface 0.29 eV (31%) too low and the 3 recombinations 0.28 eV (22%) too high. In rev-vdW-DF2, 29 differences between them of over 0.2 eV (0.87 on average) were 58% off, and 86% had the right sign. So rev-vdW-DF2 missed our pass mark (0.2 eV and 25%, with differences under 50% off and 85% right in sign). RPBE met it. Trends between faces are barely tested. No measured case had a halogen, a precursor or a large ligand, or was on Mo or a silicide.", "Against 9 binding energies of H, O and small molecules on Ru, Rh and Ir, derived from measurements, the mean absolute error was 0.33 eV (29% of the mean size) in rev-vdW-DF2, 0.49 (43%) in r²SCAN+rVV10, 0.33 (29%) in optB88-vdW and 0.29 (25%) in RPBE. In rev-vdW-DF2, all of them were too strong. RPBE's error is mostly that of NH₃ and two alkanes, which it binds too weakly or not at all. In rev-vdW-DF2, 7 differences between them of over 0.2 eV (0.61 on average) were 25% off, and 100% had the right sign. So rev-vdW-DF2 missed our pass mark (0.2 eV and 25%, with differences under 50% off and 85% right in sign). Trends between faces are barely tested. No measured case had a halogen, a precursor or a large ligand, or was on Mo or a compound."], "this_network": {"fragments": 72, "steps": {"with a saddle": 132, "with no saddle on their lowest proposed path": 3, "dropped, since a fragment of theirs falls apart by itself": 1, "left out for want of a value": 1}, "layers": 11, "left_out": ["RuOF4* + H* → RuOF3* + HF*"]}, "how_steps_are_given": "Each functional's list is the reaction energy and the barrier (electronic, in eV), and log10 of the rate constant per second at 200, 300 and 400 °C. All are for the bare face, and count from reactants that lie apart, so crowding changes them. A rate is the constant times each reactant's coverage, and a landing's is for one site at its dose's pressure. The bonds and the prefactor are rev-vdW-DF2's, and the prefactor goes with the electronic barrier at 300 °C. The lists of fastest steps rank only scissions, chosen transfers and desorption, and not additions or most other reverse steps, which may be faster.", "cycle": {"simulation": "rev-vdW-DF2's at 500 °C", "outcome": "self-limited growth", "its last cycle's balance for each Ru atom, to two figures, without traces but with side reactions, which an endless supply of gas can make huge": "28 RuOF4(g) + 62 CH3CH2OH(g) → Ru(s) + 14 RuF4(g) + 12 RuOF3(g) + 0.057 CH2CHOH(g) + 60 CH3CHO(g) + 1.4 CH2CO(g) + 0.57 CO(g) + 54 H2(g) + 6.7 O2(g) + 1.4 H2O(g) + 16 HF(g)", "doubt": "For its gases to leave at 500 °C, the model's crowding has to weaken their binding: RuF4's by at least 1.1 eV and RuOF3's by at least 1.4 eV. On a real face they may stay, or react in another way.", "route": "One closed route along that cycle's net flows, for one unit of Ru. Others run beside it, so its net reaction needn't be the balance.", "net": {"reaction": "RuOF4(g) + 2 CH3CH2OH(g) → Ru(s) + 2 CH3CHO(g) + 1/2 O2(g) + 4 HF(g)", "electronic energy, and free energy at 200, 300 and 400 °C with each gas at 1 bar, in eV": {"rev-vdW-DF2": [-0.54, -3.21, -3.7, -4.2], "r²SCAN+rVV10": [-0.33, -3.01, -3.5, -4.0], "optB88-vdW": [-0.3, -2.97, -3.47, -3.97], "RPBE": [-0.68, -3.35, -3.85, -4.35]}, "agreement": "The functionals agree on the sign at 300 °C, where they differ by up to 0.38 eV, or 10% of its mean size.", "by_other_methods": {"about": "Enthalpy at 298 K, partly from measurement. The gases and the solid's free atoms are in each method, in Gaussians, with rev-vdW-DF2's vibrations. The atoms condense by their elements' measured enthalpies of sublimation (CRC Handbook, 2000), and a compound forms from its elements in rev-vdW-DF2. It has no spin–orbit coupling, whose lowering of a heavy atom would put deposition further downhill. No rate or simulation uses it. Against the tabulated enthalpies of 12 reductions of gaseous halides and oxides by H₂, the mean absolute error was 0.46 eV (20% of the mean size) in ωB97M-V, 0.55 (23%) in ωB97M(2) and 0.35 (15%) in CCSD(T). So ωB97M-V missed our pass mark (0.5 eV and 15%). On the 26 reactions by which the slabs' methods were checked, the mean absolute error was 0.72 eV (21% of the mean size) in ωB97M-V, 0.85 (25%) in ωB97M(2) and 0.32 (9.4%) in CCSD(T). On the 3 that burn ligands, the mean absolute error was 1.68 eV (2.7% of the mean size) in ωB97M-V, 1.68 (2.7%) in ωB97M(2) and 0.32 (2.1%) in CCSD(T) (on the 1 that gave a value). No scored case had Rh or Ir.", "enthalpy_at_25_°C_eV": {"CCSD(T)": -2.49, "ωB97M-V": -2.6, "ωB97M(2)": -1.76}}}, "doses": [{"dose": "RuOF4", "sum": "RuOF4(g) → Ru(s) + 1/2 O2(g) + 4 F*", "steps": [{"step": "RuOF4(g) → RuOF4*", "rev-vdW-DF2": [-4.61, 0.0, 3.8, 3.7, 3.7], "r²SCAN+rVV10": [-5.4, 0.0, 3.8, 3.7, 3.7], "optB88-vdW": [-4.69, 0.0, 3.8, 3.7, 3.7], "RPBE": [-2.98, 0.0, 3.8, 3.7, 3.7]}, {"step": "RuOF4* → RuOF3* + F*", "rev-vdW-DF2": [-0.41, 0.25, 10.8, 11.2, 11.5], "r²SCAN+rVV10": [-0.43, 0.31, 10.1, 10.7, 11.1], "optB88-vdW": [-0.43, 0.24, 10.8, 11.3, 11.6], "RPBE": [-0.56, 0.14, 11.9, 12.2, 12.4], "bonds_at_the_saddle": "Ru–F 2.35 Å", "log10_prefactor": 13.4}, {"step": "RuOF3* → RuOF2* + F*", "rev-vdW-DF2": [-0.27, 0.34, 9.0, 9.6, 10.0], "r²SCAN+rVV10": [-0.17, 0.49, 7.4, 8.3, 8.9], "optB88-vdW": [-0.21, 0.37, 8.7, 9.4, 9.8], "RPBE": [-0.17, 0.45, 7.8, 8.6, 9.2], "bonds_at_the_saddle": "Ru–F 2.12 Å", "log10_prefactor": 12.6}, {"step": "RuOF2* → RuOF* + F*", "rev-vdW-DF2": [-0.18, 0.21, 10.9, 11.3, 11.6], "r²SCAN+rVV10": [-0.16, 0.29, 10.1, 10.6, 11.0], "optB88-vdW": [-0.19, 0.21, 11.0, 11.4, 11.6], "RPBE": [-0.27, 0.13, 11.8, 12.0, 12.2], "bonds_at_the_saddle": "Ru–F 2.99 Å", "log10_prefactor": 13.2}, {"step": "RuOF* → RuO* + F*", "rev-vdW-DF2": [0.42, 0.83, 4.0, 5.5, 6.6], "r²SCAN+rVV10": [0.41, 0.77, 4.6, 6.0, 7.0], "optB88-vdW": [0.41, 0.82, 4.1, 5.6, 6.7], "RPBE": [0.38, 0.98, 2.4, 4.2, 5.5], "bonds_at_the_saddle": "Ru–F 3.05 Å", "log10_prefactor": 12.8}, {"step": "RuO* → Ru(s) + O*, as at a kink, with no saddle by assumption", "reaction_energy_eV": {"rev-vdW-DF2": -1.85, "r²SCAN+rVV10": -2.03, "optB88-vdW": -1.77, "RPBE": -1.39}}, {"step": "2 O* → O2*, with no saddle by assumption", "times": "1/2", "note": "Many starts of O2* fell apart as they relaxed on the learned potential PET-MAD, so the simulation lets it split and rejoin with no saddle, beside any path that has one. DFT didn't test that.", "reaction_energy_eV": {"rev-vdW-DF2": 5.12, "r²SCAN+rVV10": 5.59, "optB88-vdW": 5.11, "RPBE": 4.73}}, {"step": "O2* → O2(g)", "times": "1/2", "rev-vdW-DF2": [1.0, 1.0, 5.8, 7.5, 8.7], "r²SCAN+rVV10": [0.82, 0.82, 7.7, 9.1, 10.1], "optB88-vdW": [1.02, 1.02, 5.5, 7.3, 8.5], "RPBE": [0.36, 0.36, 12.6, 13.1, 13.1], "log10_prefactor": 16.3}]}, {"dose": "CH3CH2OH", "sum": "2 CH3CH2OH(g) + 4 F* → 2 CH3CHO(g) + 4 HF(g)", "steps": [{"step": "CH3CH2OH(g) → CH3CH2OH*", "times": "2", "rev-vdW-DF2": [-0.83, 0.0, 5.1, 5.0, 5.0], "r²SCAN+rVV10": [-1.02, 0.0, 5.1, 5.0, 5.0], "optB88-vdW": [-0.88, 0.0, 5.1, 5.0, 5.0], "RPBE": [-0.03, 0.0, 1.5, 1.7, 1.8]}, {"step": "CH3CH2OH* + F* → CH3CH2O* + HF*", "times": "2", "rev-vdW-DF2": [0.04, 0.14, 11.8, 12.0, 12.2], "r²SCAN+rVV10": [0.11, 0.19, 11.3, 11.6, 11.8], "optB88-vdW": [0.08, 0.16, 11.6, 11.8, 12.0], "RPBE": [0.03, 0.15, 11.6, 11.9, 12.0], "bonds_at_the_saddle": "O–H 2.06 Å, H–F 0.96 Å", "log10_prefactor": 13.2}, {"step": "CH3CH2O* → CH3CHO* + H*", "times": "2", "rev-vdW-DF2": [0.01, 0.74, 6.4, 7.6, 8.3], "r²SCAN+rVV10": [-0.02, 0.75, 6.2, 7.4, 8.2], "optB88-vdW": [0.1, 0.82, 5.5, 6.8, 7.7], "RPBE": [0.2, 0.87, 5.0, 6.4, 7.3], "bonds_at_the_saddle": "C–H 1.56 Å", "log10_prefactor": 14.0}, {"step": "CH3CHO* → CH3CHO(g)", "times": "2", "rev-vdW-DF2": [1.22, 1.22, 5.4, 7.5, 9.0], "r²SCAN+rVV10": [1.44, 1.44, 3.1, 5.6, 7.4], "optB88-vdW": [1.21, 1.21, 5.5, 7.6, 9.1], "RPBE": [0.2, 0.2, 13.0, 13.1, 13.1], "log10_prefactor": 18.3}, {"step": "F* + H* → HF*", "times": "2", "rev-vdW-DF2": [0.79, 1.14, 1.8, 3.9, 5.3], "r²SCAN+rVV10": [0.95, 1.31, 0.1, 2.4, 4.1], "optB88-vdW": [0.78, 1.16, 1.6, 3.7, 5.2], "RPBE": [0.57, 1.05, 2.9, 4.7, 6.1], "bonds_at_the_saddle": "F–H 1.29 Å", "log10_prefactor": 13.9}, {"step": "HF* → HF(g)", "times": "4", "rev-vdW-DF2": [0.22, 0.22, 11.9, 12.2, 12.3], "r²SCAN+rVV10": [0.33, 0.33, 10.7, 11.2, 11.5], "optB88-vdW": [0.23, 0.23, 11.7, 12.0, 12.2], "RPBE": [-0.04, 0.0, 13.0, 13.1, 13.1], "log10_prefactor": 14.1}]}]}, "competing_reactions": {"fastest_steps_of_each_reactant_and_ligand": {"RuOF4*": [{"step": "RuOF4* → RuF4* + O*", "rev-vdW-DF2": [-0.75, 0.06, 12.2, 12.3, 12.3], "r²SCAN+rVV10": [-0.9, 0.02, 12.5, 12.6, 12.6], "optB88-vdW": [-0.83, 0.05, 12.3, 12.4, 12.4], "RPBE": [-0.64, 0.04, 12.3, 12.4, 12.5], "bonds_at_the_saddle": "Ru–O 2.46 Å", "log10_prefactor": 12.8}, {"step": "RuOF4* → RuOF3* + F*", "values": "as above"}, {"step": "RuOF4* → RuOF4(g)", "rev-vdW-DF2": [4.61, 4.61, -31.1, -22.7, -16.8], "r²SCAN+rVV10": [5.4, 5.4, -39.6, -29.7, -22.7], "optB88-vdW": [4.69, 4.69, -32.0, -23.4, -17.4], "RPBE": [2.98, 2.98, -13.8, -8.4, -4.6], "log10_prefactor": 17.8}], "CH3CH2OH*": [{"step": "CH3CH2OH* + F* → CH3CH2O* + HF*", "values": "as above"}, {"step": "CH3CH2OH* + O* → CH3CH2O* + OH*", "rev-vdW-DF2": [-0.02, 0.45, 8.9, 9.5, 9.9], "r²SCAN+rVV10": [-0.03, 0.52, 8.3, 8.9, 9.4], "optB88-vdW": [-0.01, 0.47, 8.7, 9.3, 9.8], "RPBE": [0.13, 0.57, 7.7, 8.5, 9.0], "bonds_at_the_saddle": "O–H 1.28 Å, H–O 1.17 Å", "log10_prefactor": 13.5}, {"step": "CH3CH2OH* → CH3CH2OH(g)", "rev-vdW-DF2": [0.83, 0.83, 8.0, 9.4, 10.3], "r²SCAN+rVV10": [1.02, 1.02, 6.0, 7.8, 9.0], "optB88-vdW": [0.88, 0.88, 7.5, 9.0, 10.0], "RPBE": [0.03, 0.03, 13.0, 13.1, 13.1], "log10_prefactor": 16.7}]}, "the_precursor_alone": {"about": "One dose and purge of the precursor on the clean face at 400 °C, in rev-vdW-DF2's simulation.", "gases_given_off_less_taken_up_per_nm2": {"RuOF4(g)": -13, "RuF4(g)": 11, "RuOF3(g)": 1.0, "O2(g)": 0.063}, "left_on_each_nm2": {"O*": 12, "F*": 4.1}, "doubt": "For its gases to leave at 400 °C, the model's crowding has to weaken their binding: RuF4's by at least 1.4 eV and RuOF3's by at least 1.8 eV. On a real face they may stay, or react in another way.", "one_of_its_routes": "RuOF4(g) → RuF4(g) + O*", "steps": [{"step": "RuOF4(g) → RuOF4*", "values": "as above"}, {"step": "RuOF4* → RuF4* + O*", "values": "as above"}, {"step": "RuF4* → RuF4(g)", "rev-vdW-DF2": [4.07, 4.07, -24.4, -17.0, -11.8], "r²SCAN+rVV10": [4.28, 4.28, -26.6, -18.8, -13.4], "optB88-vdW": [4.19, 4.19, -25.6, -18.0, -12.7], "RPBE": [2.42, 2.42, -6.8, -2.5, 0.6], "log10_prefactor": 18.8}]}, "by_thermodynamics": {"about": "Each reactant's most favourable overall reaction by itself or with the film, whatever its rate, among the calculated solids and this network's gases, by rev-vdW-DF2's free energy at 300 °C.", "RuOF4": {"reaction": "1/2 Ru(s) + RuOF4(g) → 1/2 RuO2(s) + RuF4(g)", "electronic energy, and free energy at 200, 300 and 400 °C with each gas at 1 bar, in eV": {"rev-vdW-DF2": [0.01, -0.09, -0.11, -0.13], "r²SCAN+rVV10": [-0.68, -0.78, -0.8, -0.82], "optB88-vdW": [-0.16, -0.26, -0.28, -0.3], "RPBE": [0.09, -0.01, -0.03, -0.05]}, "agreement": "The functionals agree on the sign at 300 °C, where they differ by up to 0.77 eV, or 252% of its mean size."}, "CH3CH2OH": {"reaction": "CH3CH2OH(g) → 1/2 CO2(g) + 3/2 CH4(g)", "electronic energy, and free energy at 200, 300 and 400 °C with each gas at 1 bar, in eV": {"rev-vdW-DF2": [-0.68, -1.36, -1.48, -1.6], "r²SCAN+rVV10": [-0.68, -1.36, -1.48, -1.6], "optB88-vdW": [-0.71, -1.4, -1.52, -1.63], "RPBE": [-0.92, -1.61, -1.72, -1.84]}, "agreement": "The functionals agree on the sign at 300 °C, where they differ by up to 0.24 eV, or 15% of its mean size."}}, "decomposition_in_the_gas": {"method": "Single points in Gaussian bases in our DFT code, on PBE0-D3(BJ) structures, for the single steps that a search with the learned potential OrbMol-v2 found likeliest. Saddles have transition-state theory's rates, and bonds that break without one a ceiling, from rejoining at every collision. The rates are for 10 Pa of the vapour in 100 Pa of N2, and are forward ones alone, so less is lost where the products rejoin. Surfaces, chains and routes of several steps aren't counted, and can be far faster. Against 5 measured rates of silanes' and aluminium alkyls' eliminations at high pressure, the rates were off by a mean factor of 18.1 in ωB97M-V, 19.8 in PBE0-D3(BJ) and 86.0 in r²SCAN-D4. As free-energy barriers, in ωB97M-V, 8 differences between them of over 0.2 eV (0.68 on average) were 29% off, and 100% had the right sign. So ωB97M-V missed our pass mark (tenfold, with differences under 50% off and 85% right in sign). No transition metal's rate was checked, nor the slowing at low pressure. These rates aren't in the simulation.", "RuOF4": {"fastest_at_400_°C": "RuOF4 → RuOF3 + F", "log10 of a ceiling on the calculated channels' forward rate per second at 200, 300 and 400 °C": {"ωB97M-V": [-12.8, -8.1, -4.8], "PBE0-D3(BJ)": [-13.3, -8.5, -5.2], "r²SCAN-D4": [-17.9, -12.1, -8.2], "ωB97M(2)": [-15.1, -9.9, -6.4], "CCSD(T)": [-14.0, -9.0, -5.7]}}, "CH3CH2OH": {"fastest_at_400_°C": "CH3CH2OH → C2H4 + H2O", "log10 of the calculated channels' forward rate per second at 200, 300 and 400 °C": {"ωB97M-V": [-16.4, -11.2, -7.5], "PBE0-D3(BJ)": [-16.1, -10.9, -7.2], "r²SCAN-D4": [-14.7, -9.7, -6.2], "ωB97M(2)": [-16.9, -11.6, -7.8], "CCSD(T)": [-17.1, -11.8, -7.9]}}}}, "simulated_growth": {"about": "Simulated every 25 °C. Growth is the metal's atoms a nm² in the last cycle, and counts from 0.15. It's unlimited, as in chemical vapour deposition, if it's over 30 or if a dose of the precursor by itself still deposits over a quarter as much after 200 to 1,900 s of it, on the shared steps, which lack any traps or routes that this cycle's add. That deposit may then still be changing, by tenfold or more. What one reactant deposits otherwise is named at about that share, and etching is a net loss of the metal. Such rates assume an endless supply of gas. Self-limited growth needn't be saturated, since the cycle may clear the residues that stop a reactant by itself. A window is where growth is self-limited, the metal's share of the deposit is within 9 at.% of the film's, the precursor doesn't go on depositing with its residues, and no foreign solid is named. One is named only if it's favoured at the end of every dose (in unlimited growth, of the precursor's), among the elements and the incomplete set of compounds, nearly all binary, that were calculated. The face also has to hold over one atom a nm² of each of its foreign elements, even if only in whole ligands, so a solid may be favoured within a window too. Of several, the one that gains most for each of its atoms is named, though another may be more stable. Where the cycles swing, and no solid passes that test in all of them, one that passes it in over half of them is named. All four functionals put every checked deposition from a halide, a carbonyl or RuO4 too far uphill, by about half of its enthalpy's mean size, so a lack of growth, or etching, may be false even where they agree.", "doubt": "RuF4 (which is assumed to be as volatile as RhF4) or RuOF3 (which is assumed to be as volatile as MoOF3) leaves as fast as its vapour pressure in the model allows at 100 °C in rev-vdW-DF2; 150 to 200 °C in r²SCAN+rVV10; 150 to 175 °C in optB88-vdW. That rate is an upper bound, and the pressure can be several powers of ten off, so any etching, onset or end of growth there is unsure. At 500 °C in optB88-vdW the cycles don't settle, but swing, and their mean is given. Such swings need the model's uniform layer, and may not be real. Up to 400 °C the film is etched as RuOF3 (which is assumed to be as volatile as MoOF3) in only some functionals (350 to 400 °C in RPBE), so that may be their error.", "rev-vdW-DF2": {"outcomes": {"50 to 425 °C": "no growth of Ru, with solid RuO2 favoured", "450 to 475 °C": "no growth of Ru", "500 to 650 °C": "self-limited growth"}, "°C": [100, 150, 200, 250, 300, 350, 400], "Ru in a cycle": [0, 0, 0, 0, 0, 0, 0], "Ru from the precursor alone": [0, 0, 0, 0, 0, 0, 0]}, "r²SCAN+rVV10": {"outcomes": {"50 to 75 °C": "no growth of Ru", "100 to 175 °C": "no growth of Ru, with solid RuO2 favoured", "200 °C": "self-limited growth, with solid C favoured", "225 to 550 °C": "no growth of Ru, with solid RuO2 favoured", "575 °C": "no growth of Ru", "600 to 650 °C": "self-limited growth"}, "°C": [100, 150, 200, 250, 300, 350, 400], "Ru in a cycle": [0, 0, 0.63, 0, 0, 0, 0], "Ru from the precursor alone": [0, 0, 0, 0, 0, 0, 0], "at_175_°C_where_the_cycles_give_no_growth": {"left_on_each_nm2": {"O*": 14, "F*": 1.7}}}, "optB88-vdW": {"outcomes": {"50 °C": "no growth of Ru", "75 to 150 °C": "no growth of Ru, with solid RuO2 favoured", "175 °C": "self-limited growth, with solid C favoured", "200 to 425 °C": "no growth of Ru, with solid RuO2 favoured", "450 to 475 °C": "no growth of Ru", "500 to 650 °C": "self-limited growth"}, "°C": [100, 150, 200, 250, 300, 350, 400], "Ru in a cycle": [0, 0, 0, 0, 0, 0, 0], "Ru from the precursor alone": [0, 0, 0, 0, 0, 0, 0], "where_the_layer_swings_from_cycle_to_cycle_so_that_the_last_ones'_mean_is_given": "500 °C", "at_150_°C_where_the_cycles_give_no_growth": {"left_on_each_nm2": {"O*": 13, "F*": 1.1}}}, "RPBE": {"outcomes": {"50 to 325 °C": "no growth of Ru, with solid RuO2 favoured", "350 to 650 °C": "etching"}, "°C": [100, 150, 200, 250, 300, 350, 400], "Ru in a cycle": [0, 0, 0, 0, 0, -1.2, -1.6], "Ru from the precursor alone": [0, 0, 0, 0, 0, -0.017, -1.6], "at_325_°C_where_the_cycles_give_no_growth": {"left_on_each_nm2": {"F*": 7.7, "O*": 5.6}}}, "rev-vdW-DF2, if every adsorbate crowds every other": {"50 to 425 °C": "no growth of Ru, with solid RuO2 favoured", "450 to 475 °C": "no growth of Ru", "500 to 650 °C": "self-limited growth"}, "rev-vdW-DF2, if a metal atom can join or leave the film with one halogen, as at a kink": {"50 to 75 °C": "no growth of Ru, with solid RuO2 favoured", "100 °C": "no growth of Ru, with solid C favoured", "125 to 400 °C": "no growth of Ru, with solid RuO2 favoured", "425 °C": "etching, with solid RuO2 favoured", "450 to 475 °C": "etching", "500 to 525 °C": "self-limited growth", "550 to 650 °C": "etching"}}, "one_simulated_cycle": {"about": "Cycle 17 of rev-vdW-DF2's simulation at 500 °C, on each nm². Only the largest amounts are given.", "doses": [{"dose": "RuOF4", "gases_given_off_less_taken_up": {"RuOF4(g)": -7.5, "RuF4(g)": 3.8, "RuOF3(g)": 3.4, "O2(g)": 1.8}, "left_after_its_purge": {"O*": 10, "F*": 4.6}}, {"dose": "CH3CH2OH", "gases_given_off_less_taken_up": {"CH3CH2OH(g)": -17, "CH3CHO(g)": 16, "H2(g)": 15, "HF(g)": 4.5, "CH2CO(g)": 0.39, "H2O(g)": 0.38, "CO(g)": 0.15}, "left_after_its_purge": {"O*": 9.4}}]}, "simulated_window_up_to_400_°C": {"rev-vdW-DF2": "none", "r²SCAN+rVV10": "none", "optB88-vdW": "none", "RPBE": "none", "agreement": "No functional has one.", "rev-vdW-DF2, if every adsorbate crowds every other": "none", "rev-vdW-DF2, if the steps whose tops weren't found have no barrier": "none", "rev-vdW-DF2, if a metal atom can join or leave the film with one halogen, as at a kink": "none", "solids_within_a_cycle": "At 500 °C rev-vdW-DF2 favours solid RuO2 after RuOF4, by 0.31 eV an atom. The model keeps such atoms on top, for another dose to remove, so a real film may be less pure, or that solid.", "self-limited growth, without the window's other conditions": {"rev-vdW-DF2": "none", "r²SCAN+rVV10": "200 °C", "optB88-vdW": "175 °C", "RPBE": "none"}}}